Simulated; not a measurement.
{"formula": "Ca2MgCu4", "space_group": "I4/mcm", "property": "orbital make-up of the electronic states", "method": {"name": "r²SCAN, with Löwdin's projections of the states", "program": "our DFT code", "known_error": "In our tests on 61 crystals, our DFT code and VASP agreed within 0.05 eV on a centre and 1 point on a share nine times in ten, but another choice of orbitals often changes a share by 10 to 60% of itself, and typically moves a centre by 0.1 eV, or by 0.3 for an early metal's d and 0.7 for a metal's p."}, "notes": ["Our DFT code projects the states on free atoms' orbitals, made orthogonal by Löwdin's method, and our own script averages over energy, so counts and shares are approximate.", "A shell's centre is the mean energy of the middle 80% of its filled states, over all its element's atoms, and its marks are the means around their 10% and 90% points. Its count includes its share of the bonds, so a formally empty shell has one too.", "Energies are from the Fermi level, and states are counted down to −12 eV. A shell may have gaps between its marks, so its centre is a mean and needn't be a level. Weight in a distant band can pull a mark far out, and the centre too.", "Densities of states are of both spins, and are converged to about 5%, except beside narrow peaks and in dips. Those at the Fermi level are averaged over about 0.1 eV, so beside a steep edge they take in its tail.", "The empty d shell of Ca is projected on for the shares, and not for the counts.", "The d shell of Ca is wide enough to take in part of the neighbours' states, so its weight at the Fermi level can be too high."], "caution": "Some of these results are doubtful; see the notes after them.", "structure": {"cell": {"a": 7.47, "c": 10.271}, "sites": [["Ca", "8h", 0.1636, 0.6636, 0], ["Mg", "4a", 0, 0, 0.25], ["Cu", "16l", 0.1461, 0.6461, 0.2931]], "relaxed_in": "r²SCAN", "starting_structure": "a calculated one from the Alexandria database"}, "values": {"filled_shells": {"Cu 3d": {"electrons_per_atom": 9.8, "centre_eV": -3.06, "lower_mark_eV": -3.9, "upper_mark_eV": -2.1}}, "states_at_the_fermi_level_per_eV_per_atom": 0.37, "mean_states_per_eV_per_atom_in_ranges_from_the_fermi_level": {"−1.5 to 0 eV": 0.4, "−0.3 to 0 eV": 0.4, "0 to 0.3 eV": 0.41, "0 to 1.5 eV": 0.47}, "shares_at_the_fermi_level_percent": {"Ca 3d": 30, "Cu 3d": 9, "the rest": 60}, "states_at_the_fermi_level_per_eV_per_atom_of_its_element": {"Ca 3d": 0.4, "Cu 3d": 0.061}}, "ground_state": {"method": "r²SCAN", "program": "our DFT code", "energy_above_hull_meV_per_atom": 71, "magnetic_order": "none"}, "notes_on_the_results": {"notes": ["Within 1.5 eV of the Fermi level the density of states, per eV and atom and averaged over about 0.1 eV, is highest (0.61) at +0.90 eV. Within 1.5 eV of the Fermi level it is lowest (0.33) at +1.35 eV.", "The rest of the states lies in shells that aren't named, such as most elements' outer s, or in no orbital, as between the atoms. At the Fermi level it is so large that the named shells are a poor description. Most metals' empty p shells aren't projected on, so their neighbours' counts and shares take in part of that weight."]}, "run_times": {"this_property": ["Our DFT code, r²SCAN single point with density of states, 2 runs (14 atoms, 7×7×7 k-mesh, 13×13×13 k-mesh for the density of states): 51 to 60 s each on 16 vCPUs (Intel Xeon).", "Of these, the runs added for the analysis of the shells (methods run: r²SCAN) used 16 vCPU-minutes.", "Of these, the runs added for the analysis of the Fermi level (methods run: r²SCAN) used 14 vCPU-minutes.", "A calculation may also rest on runs that weren't added for it."]}}